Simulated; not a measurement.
{"formula": "Co2(TeO3)Cl2", "space_group": "P2_1/m", "property": "altermagnetism and spin splitting", "method": {"name": "r²SCAN+U+rVV10 (U = 2.3 eV on Co)", "program": "dft", "known_error": "Its classing of a given order agreed with a second analysis for all 137 antiferromagnets in our tests, so it is as sure as the calculated order and structure."}, "notes": ["These values belong to the calculated collinear order, which may well not be the real one, and another order would have others.", "The values leave out spin–orbit coupling.", "The remaining notes are on the crystal's structure and ground state.", "In our tests on oxides, the gap in r²SCAN with a U missed measured ones by 0.5 eV on average, and was about as often too wide as too narrow.", "r²SCAN+U+rVV10 can choose the wrong magnetic order, or give one to a crystal that really has none."], "structure": {"cell": {"a": 5.077, "b": 6.697, "c": 8.075, "beta": 106.44}, "sites": [["Co", "2a", 0, 0, 0], ["Co", "2e", 0.2557, 0.25, 0.7932], ["Te", "2e", 0.6023, 0.25, 0.2555], ["Cl", "2e", 0.1594, 0.25, 0.4924], ["Cl", "2e", 0.7441, 0.25, 0.7868], ["O", "2e", 0.2575, 0.25, 0.0705], ["O", "4f", 0.2442, 0.5408, 0.8409]], "relaxed_in": "r²SCAN+U+rVV10 (U = 2.3 eV on Co)", "starting_structure": "a calculated one from the Materials Project"}, "values": {"is_altermagnet": false, "largest_spin_moment_within_a_sphere_μB": 2.58, "best_other_order_less_best_altermagnet_meV_per_magnetic_atom": -12}, "ground_state": {"method": "r²SCAN+U+rVV10", "program": "dft", "energy_above_hull_meV_per_atom": 0, "magnetic_order": "antiferromagnetic"}, "notes_on_the_results": {"notes": ["In the calculated order, spins are opposed in half of the Co1–Co2 pairs at 2.92 Å and in all of the Co1–Co1 pairs at 3.35 Å. An element's sites are numbered as they come in the structure. The real crystal's pattern can be another.", "It isn't an altermagnet, since a translation takes one spin's atoms to the other's, which makes the two spins' bands the same at every k-point. Of the orders that were searched, the best altermagnet lies 12 meV per Co higher. That compares the best order of each sort on the structure and k-points of the search's rougher runs, and so leaves out what each gains by relaxing."]}}